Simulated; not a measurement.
{"formula": "C26H16N2S2", "space_group": "P-1", "property": "Bader charges", "method": {"name": "r²SCAN+rVV10, with Bader's analysis of the density", "program": "our DFT code", "known_error": "In our tests on over 100 crystals, our DFT code's and VASP's mean charges of an element differed by 0.01 e in the median, and by about 0.3 e at most, in perchlorates, where our DFT code's match a calculation with all the electrons."}, "notes": ["Sites are numbered by element in the order of the structure's list, and are given only where an element's atoms differ by 0.05 e or more.", "A Bader charge is not an oxidation state: in a salt it's usually smaller, and in an alloy it also counts how the atoms share the space.", "Our own script averages the atoms' charges, and gives any maximum of the density on a bond between two like atoms of a non-metal or metalloid to those atoms."], "caution": "The crystal's structure or ground state is in some doubt; see the notes after the results.", "values": {"mean_charges_e": {"C": 0.04, "H": 0.06, "N": -1.29, "S": 0.22}, "charges_of_unlike_sites_e": {"C1": -0.19, "C2": -0.03, "C3": 0.5, "C4": 0.02, "C5": -0.21, "C6": -0.03, "C7": 0.0, "C8": -0.03, "C9": 0.01, "C10": 0.63, "C11": -0.01, "C12": -0.03, "C13": -0.04, "H1": 0.04, "H2": 0.05, "H3": 0.06, "H4": 0.07, "H5": 0.07, "H6": 0.1, "H7": 0.06, "H8": 0.04}, "mean_basin_volumes_Å3": {"C": 10.2, "H": 6.4, "N": 15.9, "S": 24.7}}, "structure": {"cell": {"a": 6.081, "b": 7.96, "c": 9.909, "alpha": 84.4, "beta": 75.17, "gamma": 76.93}, "sites": [["C", "2i", 0.0471, 0.0116, 0.0568], ["C", "2i", 0.0537, 0.3799, 0.7885], ["C", "2i", 0.0634, 0.3143, 0.6596], ["C", "2i", 0.0787, 0.1818, 0.4081], ["C", "2i", 0.1064, 0.1038, 0.2774], ["C", "2i", 0.1296, 0.7233, 0.5185], ["C", "2i", 0.1419, 0.6526, 0.3916], ["C", "2i", 0.1507, 0.5236, 0.1369], ["C", "2i", 0.262, 0.9368, 0.0817], ["C", "2i", 0.274, 0.1604, 0.4676], ["C", "2i", 0.2955, 0.9883, 0.2051], ["C", "2i", 0.3495, 0.5539, 0.3121], ["C", "2i", 0.3533, 0.4906, 0.1873], ["H", "2i", 0.1574, 0.4721, 0.0383], ["H", "2i", 0.2113, 0.351, 0.8262], ["H", "2i", 0.2875, 0.7051, 0.555], ["H", "2i", 0.3908, 0.8461, 0.0125], ["H", "2i", 0.4411, 0.0882, 0.4113], ["H", "2i", 0.4509, 0.938, 0.2429], ["H", "2i", 0.5054, 0.5321, 0.351], ["H", "2i", 0.5132, 0.4149, 0.1269], ["N", "2i", 0.269, 0.2205, 0.587], ["S", "2i", 0.1139, 0.8521, 0.8106]], "relaxed_in": "r²SCAN+rVV10", "starting_structure": "a measured one from the Crystallography Open Database"}, "ground_state": {"method": "r²SCAN+rVV10", "program": "our DFT code", "energy_above_hull_meV_per_atom": 201, "magnetic_order": "none"}, "notes_on_the_results": {"notes": ["The remaining notes are on the crystal's structure and ground state.", "Its volume ends 6% smaller than in the measured structure from which it began. The calculation leaves out thermal and zero-point expansion.", "In our tests on crystals of molecules, so narrow a gap in r²SCAN+rVV10 was typically 25 to 40% narrower than HSE06's, which may itself be too narrow."]}, "run_times": {"this_property": ["Our DFT code, r²SCAN+rVV10 single point with Bader charges (46 atoms, 96 k-points): 32 s on 16 vCPUs (AMD EPYC)."]}}